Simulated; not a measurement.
{"formula": "Rb2WSCl5", "space_group": "I4mm", "property": "relaxed structure and formation energy", "method": {"name": "r²SCAN+U+rVV10 (U = 3 eV on W)", "program": "dft", "known_error": "On oxides and halides with a U in our tests, it missed measured formation enthalpies by 0.03 eV per atom and volumes by 2% on average. Its competing phases and elements may have used any of our builds. Put on one zero, their energies agreed within 0.13 meV per atom in nine of ten, but about one magnetic run in fifty ended in another state."}, "notes": ["A learned potential took the relaxation's first steps, and DFT finished it. No distortion of lower symmetry was looked for, except any that an order of spins or orbitals brings, so the crystal may be unstable against one.", "The values with spin–orbit coupling rest on a further run, with no atom moved and the spins started along c. All the others leave it out.", "The hull is built from a list of measured and predicted phases of these elements, in the same method. Most of those were relaxed by a learned potential and then loosely by DFT, which in a few left the potential's cell as it was.", "The energies of the metals with a U, and of O₂, F₂ and Cl₂, each have a shift that is fitted to measured formation enthalpies.", "A label such as Cl1 counts that element's sites, in the structure's order.", "The formation energy is relative to bcc Rb, W's fitted energy, orthorhombic S₈ and Cl₂'s fitted energy.", "Our list of phases has no other structure of this formula, so none was compared.", "Its gap is called direct or indirect in the zone of the magnetic cell, which is twice as large as the crystal's primitive cell and folds its bands.", "The formation energy isn't corrected for spin–orbit coupling.", "The magnetic orders were compared without spin–orbit coupling, which is strong on W, and can change which is lowest.", "r²SCAN+U+rVV10 can choose the wrong magnetic order, or give one to a crystal that really has none.", "A U can give moments to a compound with one d electron that really has none, as it does the metal SrVO₃, and VO₂, whose ions really pair."], "caution": "Some of these results are doubtful; see the notes after them.", "values": {"formation_energy_eV_per_atom": -1.522, "energy_above_hull_meV_per_atom": 41, "band_gap_eV": 2.02, "gap_is_direct": true, "least_direct_gap_eV": 2.02, "density_g_per_cm3": 3.87, "volume_Å3_per_atom": 26.89, "magnetic_order": "antiferromagnetic", "kind_of_order_is_decided_in_this_method": true, "net_moment_μB_per_formula_unit": 0.0, "band_gap_with_spin_orbit_eV": 1.94, "dimensions_of_bonding": 3, "is_polar": true, "nearest_neighbours_Å": {"W–S": 2.15, "W–Cl": 2.41, "Rb–Cl": 3.47}, "neighbours": {"Rb": "10 Cl (8 at 3.47 and 2 at 3.56 Å) and 2 S at 3.56 Å [RbCl₁₀S₂ cuboctahedron]", "W": "1 S at 2.15 Å and 5 Cl (4 at 2.41 and 1 at 2.51 Å) [WSCl₅ octahedron, uneven bonds, angles 84 to 96°]", "S": "1 W at 2.15 Å and 4 Rb at 3.56 Å", "Cl1": "1 W at 2.51 Å and 4 Rb at 3.56 Å", "Cl2": "1 W at 2.41 Å and 4 Rb at 3.47 Å"}, "lowest_mixture_of_other_formulas": [{"formula": "Rb2WCl6", "space_group": "Fm-3m", "share_of_atoms": 0.75, "formation_energy_eV_per_atom": -1.689, "structure_is_from": "the Materials Project"}, {"formula": "RbCl", "space_group": "Pm-3m", "share_of_atoms": 0.111, "formation_energy_eV_per_atom": -2.226, "structure_is_from": "the Materials Project"}, {"formula": "WS2", "space_group": "P6_3/mmc", "share_of_atoms": 0.083, "formation_energy_eV_per_atom": -0.586, "structure_is_from": "the Materials Project"}, {"formula": "S", "share_of_atoms": 0.056}], "energy_above_that_mixture_meV_per_atom": 41}, "structure": {"cell": {"a": 7.118, "c": 9.555}, "sites": [["Rb", "4b", 0, 0.5, 0], ["W", "2a", 0, 0, 0.2232], ["S", "2a", 0, 0, -0.0017], ["Cl", "2a", 0, 0, 0.4862], ["Cl", "8c", 0.2381, 0.2381, 0.2504]], "relaxed_in": "r²SCAN+U+rVV10 (U = 3 eV on W)", "before_relaxation": {"source": "a calculated one from the Alexandria database", "space_group": "I4mm", "cell": {"a": 7.367, "c": 9.959}, "sites": [["Rb", "4b", 0, 0.5, 0], ["W", "2a", 0, 0, 0.2232], ["S", "2a", 0, 0, 0.0061], ["Cl", "2a", 0, 0, 0.4777], ["Cl", "8c", 0.2305, 0.2305, 0.2496]]}}, "notes_on_the_results": {"notes": ["The RbCl in the mixture lies 5 meV per atom below its usual form, which is in space group Fm-3m (COD 9009736).", "Occupations of the d shells' natural orbitals, out of 1 for each spin, with U = 3 eV on W: W, majority 0.99, 0.49, 0.43 × 2, 0.38 and minority 0.45, 0.37, 0.30 × 2, 0.15.", "The electrons with a U may settle in several states, and this is the lowest that a search found in this cell.", "The gap in r²SCAN+U+rVV10 may be too narrow, but a U on Mo or W can also open a gap in a crystal that is really a metal."]}, "run_times": {"relaxation_and_ground_state": ["The learned potential PET-MAD, first guess at the structure, which DFT may not use (9 atoms): 11 s on 4 vCPUs (AMD EPYC).", "r²SCAN+U+rVV10 single point, 9 runs: from 9 s (9 atoms, 75 k-points, light settings) to 27 s (9 atoms, 192 k-points, spin-polarised) on 4 vCPUs (Intel Xeon), summing to 2.5 min.", "r²SCAN+U+rVV10 single point, 3 runs (18 atoms, spin-polarised): from 8 s (32 k-points, light settings) to 17 s (96 k-points) on 16 vCPUs (Intel Xeon), summing to 34 s.", "r²SCAN+U+rVV10 search for the lowest filling of the orbitals, 2 runs (spin-polarised, light settings): 28 s (18 atoms, 8 k-points) and 36 s (9 atoms, 2×2×2 k-mesh) on 4 vCPUs (Intel Xeon).", "r²SCAN+U+rVV10 relaxation (9 atoms, 75 k-points, spin-polarised, 7 steps): 16 s on 16 vCPUs (Intel Xeon).", "r²SCAN+U+rVV10 single point with band energies, 4 runs (18 atoms, spin-polarised): from 21 s (96 k-points, bands at 7 k-points) to 48 s (96 k-points, bands at 14 k-points) on 16 vCPUs (Intel Xeon), summing to 2.4 min.", "r²SCAN+U+rVV10+SOC single point with band energies (18 atoms, 16 k-points, bands at 10 k-points): 28 s on 16 vCPUs (Intel Xeon).", "Together these used 75 vCPU-minutes."]}}